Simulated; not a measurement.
{"formula": "Ca2(Cl2)(SO4)2", "space_group": "C2/m", "property": "electric field gradients and quadrupole couplings", "method": {"name": "r²SCAN", "program": "dft", "known_error": "In our tests on 74 crystals, 83 quadrupole couplings of various elements lay typically 10% from the measured ones, and within 25% four times in five, though small ones can be far off."}, "notes": ["The gradients are for atoms at rest. Vzz is the tensor's principal value of largest size. A coupling is the size of eQVzz/h, for the isotope's tabulated quadrupole moment Q (Stone, IAEA, INDC(NDS)-0833, 2021). A site's number counts its element's sites in the structure's order.", "The remaining notes are on the crystal's structure and ground state.", "The gap in r²SCAN is typically 20 to 30% too narrow, by our tests."], "caution": "Some of these results are doubtful; see the notes after them.", "values": {"sites": {"Ca": {"Vzz_1e21_V_per_m2": -1.78, "asymmetry": 0.09, "isotope": "43Ca", "quadrupole_coupling_size_MHz": 1.76, "highest_NQR_line_MHz": 0.376}, "S": {"Vzz_1e21_V_per_m2": 1.28, "asymmetry": 0.97, "isotope": "33S", "quadrupole_coupling_size_MHz": 2.14, "highest_NQR_line_MHz": 1.23}, "Cl": {"Vzz_1e21_V_per_m2": 56.6, "asymmetry": 0.02, "Vzz_axis": "towards a neighbouring Cl", "isotope": "35Cl", "quadrupole_coupling_size_MHz": 112, "highest_NQR_line_MHz": 55.9}, "O1": {"Vzz_1e21_V_per_m2": 13.7, "asymmetry": 0.05, "isotope": "17O", "quadrupole_coupling_size_MHz": 8.5, "highest_NQR_line_MHz": 2.55}, "O2": {"Vzz_1e21_V_per_m2": 13.4, "asymmetry": 0.07, "isotope": "17O", "quadrupole_coupling_size_MHz": 8.28, "highest_NQR_line_MHz": 2.48}, "O3": {"Vzz_1e21_V_per_m2": 13.7, "asymmetry": 0.09, "isotope": "17O", "quadrupole_coupling_size_MHz": 8.51, "highest_NQR_line_MHz": 2.55}}}, "structure": {"cell": {"a": 11.053, "b": 6.241, "c": 6.553, "beta": 100.75}, "sites": [["Ca", "4i", 0.2023, 0, 0.3158], ["S", "4i", 0.139, 0, 0.7539], ["Cl", "4i", 0.4836, 0, 0.8459], ["O", "4i", 0.0061, 0, 0.7442], ["O", "4i", 0.2052, 0, 0.969], ["O", "8j", 0.1762, 0.1894, 0.6393]], "relaxed_in": "r²SCAN", "starting_structure": "a calculated one from the Alexandria database"}, "ground_state": {"method": "r²SCAN", "program": "dft", "energy_above_hull_meV_per_atom": 78, "magnetic_order": "none"}, "notes_on_the_results": {"notes": ["By Löwdin's projections, Cl's p orbital along the axis of Vzz holds 1.05 electrons, and the two across it 1.97 each on average. These counts move charge from anions to cations, so they compare only between sites with like neighbours, and to about 0.03 electron. In our tests such counts followed large changes of a gradient, but not always those of about 10%.", "Where the asymmetry is near 1, Vzz's sign and axis say little."]}, "run_times": {"this_property": ["r²SCAN single point with electric field gradients (14 atoms, 180 k-points): 20 s on 4 vCPUs (Intel Xeon).", "r²SCAN single point (14 atoms, 180 k-points): 31 s on 4 vCPUs (Intel Xeon).", "Together these used 3.4 vCPU-minutes."]}}